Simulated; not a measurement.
{"formula": "SrIr3Si2", "space_group": "Imma", "property": "Bader charges", "method": {"name": "r²SCAN, with Bader's analysis of the density", "program": "our DFT code", "known_error": "In our tests on over 100 crystals, our DFT code's and VASP's mean charges of an element differed by 0.01 e in the median, and by about 0.3 e at most, in perchlorates, where our DFT code's match a calculation with all the electrons."}, "notes": ["Sites are numbered by element in the order of the structure's list, and are given only where an element's atoms differ by 0.05 e or more.", "A Bader charge is not an oxidation state: in a salt it's usually smaller, and in an alloy it also counts how the atoms share the space.", "Our own script averages the atoms' charges, and gives any maximum of the density on a bond between two like atoms of a non-metal or metalloid to those atoms.", "Electrons between the atoms, as in an electride, count as an atom's unless the density has a maximum there.", "The values leave out spin–orbit coupling."], "values": {"mean_charges_e": {"Sr": 1.41, "Ir": -1.19, "Si": 1.08}, "charges_of_unlike_sites_e": {"Ir1": -1.05, "Ir2": -1.26}, "mean_basin_volumes_Å3": {"Sr": 16.4, "Ir": 21.2, "Si": 9.9}}, "structure": {"cell": {"a": 7.093, "b": 9.892, "c": 5.685}, "sites": [["Sr", "4e", 0, 0.25, 0.7311], ["Ir", "4c", 0.25, 0.25, 0.25], ["Ir", "8f", 0.28, 0, 0], ["Si", "8h", 0, 0.0786, 0.204]], "relaxed_in": "r²SCAN", "starting_structure": "a calculated one, made by putting other elements into a structure from the Materials Project or the Crystallography Open Database and relaxing it with the learned potential PET-OMat"}, "ground_state": {"method": "r²SCAN", "program": "our DFT code", "energy_above_hull_meV_per_atom": 0, "magnetic_order": "none"}, "run_times": {"this_property": ["Our DFT code, r²SCAN single point with Bader charges (12 atoms, 576 k-points): 22 s on 16 vCPUs (AMD EPYC)."]}}